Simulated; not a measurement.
{"formula": "Rb6MnS4", "space_group": "P6_3mc", "property": "band gap", "method": {"name": "HSE06, without phonons or spin–orbit coupling", "program": "dft", "known_error": "In our tests on eight chalcogenides of divalent manganese, HSE06 missed the measured gap by 0.3 eV on average, and was about 1 eV too narrow in the one oxide."}, "notes": ["Whether the gap is direct is judged in the zone of the magnetic cell, which is twice as large as the crystal's primitive cell and folds its bands.", "The remaining notes are on the crystal's structure and ground state.", "r²SCAN+rVV10 can choose the wrong magnetic order, or give one to a crystal that really has none."], "values": {"band_gap_eV": 2.47, "gap_type": "indirect, but nearly direct", "least_direct_gap_eV": 2.49}, "structure": {"cell": {"a": 10.182, "c": 7.917}, "sites": [["Rb", "6c", 0.1466, 0.8534, 0], ["Rb", "6c", 0.471, 0.529, 0.3169], ["Mn", "2b", "1/3", "2/3", 0.7034], ["S", "2b", "1/3", "2/3", 0.0146], ["S", "6c", 0.1999, 0.8001, 0.6077]], "relaxed_in": "r²SCAN+rVV10", "starting_structure": "a guess, made by putting other elements into another crystal's structure, and relaxing or resizing it with learned potentials"}, "ground_state": {"method": "r²SCAN+rVV10", "program": "dft", "energy_above_hull_meV_per_atom": 0, "band_gap_eV": 1.59, "magnetic_order": "antiferromagnetic"}, "notes_on_the_results": {"notes": ["The remaining notes are on the crystal's structure and ground state.", "The spins lie 7.1 Å or more apart and hardly couple, so they would be paramagnetic at all but the lowest temperatures."]}, "run_times": {"this_property": ["HSE06 single point with band energies (44 atoms, 4 k-points, bands at 7 k-points, spin-polarised): 6.9 min on 32 vCPUs (Intel Xeon)."]}}